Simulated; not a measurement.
{"step": "SiCl2N(CH3)2* → N(CH3)2* + SiCl2*", "face": "CoSi₂(110)", "about": "Part of a network of reactions for the thermal atomic layer deposition of CoSi2 on itself. The slab was cut from the crystal at rev-vdW-DF2's lattice (a = 5.349 Å), and is 7.6 Å thick, with its lowest 60% of atoms held and Co and Si outermost. In rev-vdW-DF2 its surface energy is 16% above that of the lowest face that was tried, (111), at chemical potentials midway between those of the film's equilibria with its two neighbouring solids. In rev-vdW-DF2's tests of this slab with Cl, CO and an adatom, a finer k-mesh than the energies' moved an energy of adsorption by up to 0.03 eV (1.8%), a wider cell (where the site was the same) by 0.02 eV (1.3%), and more held layers by 0.03 eV (1.8%), where the percentages are of those energies' mean size.", "method": "Plane-wave PAW DFT in our DFT code. rev-vdW-DF2 made the structures and vibrations, from starts that learned potentials proposed, and r²SCAN+rVV10, optB88-vdW and RPBE are single points on those structures. optB88-vdW is close kin to rev-vdW-DF2, so their agreement shows little, and RPBE has no dispersion, so it binds large fragments too weakly. A star marks what is adsorbed. Each fragment is alone in its cell on a clean face, where a film that grows is crowded and rough. Energies are electronic, with no zero-point energy unless they say so. The slab is Co30Si60, with its lowest 54 atoms held, in a cell of 1.21 nm² by 25 Å, with a dipole correction. Its k-mesh is 2×2 shifted for structures and 3×3 shifted for energies, which are extrapolated from a Gaussian smearing of 0.2 eV. Each energy had a search for lower electronic states. rev-vdW-DF2's also tested for a magnet, and the other methods have spin only where it found one. Wavenumbers are with the slab held still, so by the reduced mass the stretch of a bond to one of its atoms is too low, by up to about half where that atom is much the lighter. Reactants and products are each at their lowest found, and apart, from runs that aren't among those timed here. Atoms count as bonded within 1.22 times the sum of their covalent radii plus 0.1 Å, and hollows of different stacking aren't told apart.", "search": "The learned potential PET-MAD began 18 scans and 40 guesses with the bonds half made, and refined the lowest, which it also tried at 24 other places. Another learned potential climbed from 32 copies of the lowest tops. DFT tried 3 of the lowest paths, and a lower one may exist. Moves between sites and conformers are taken to be faster than the step. One calculator jumped between all these structures, which is the likely cause of any warning on its trajectory's energy.", "known_errors": ["Against 15 barriers of small molecules on Ru, Rh, Ir and NiAl, derived from measurements (three are those of functionals that match molecular beams, one of them RPBE), the mean absolute error was 0.41 eV (46% of the mean size) in rev-vdW-DF2, 0.50 (55%) in r²SCAN+rVV10, 0.35 (39%) in optB88-vdW and 0.16 (18%) in RPBE. On average rev-vdW-DF2 put the 7 from the gas 0.56 eV (77%) too low, the 5 splittings on the surface 0.29 eV (31%) too low and the 3 recombinations 0.28 eV (22%) too high. In rev-vdW-DF2, 29 differences between them of over 0.2 eV (0.87 on average) were 58% off, and 86% had the right sign. So rev-vdW-DF2 missed our pass mark (0.2 eV and 25%, with differences under 50% off and 85% right in sign). RPBE met it. Trends between faces are barely tested. No measured case had a halogen, a precursor or a large ligand, or was on Mo or a silicide.", "A random 162 steps were searched again on PET-MAD alone, about three times as hard and from another seed. In rev-vdW-DF2 its top was over 0.1 eV lower (about 14% of a typical barrier) in 24, and that much higher in 11. Only 10 of the lower ones were converged saddles that lead to the products, and those were at most 0.5 eV lower.", "As a test of the program alone, VASP made r²SCAN+rVV10 single points on the same structures for 1099 steps of smaller fragments without spin. Its barriers differed from our DFT code's by a mean 0.004 eV (0.6% of their mean size), and by at most 0.03."], "outcome": "The top is a saddle that was converged on DFT's forces, with a negative curvature along its mode. DFT relaxations from its two sides gave the structures before and after it. Those could stop at 0.05 eV/Å, so either may be a shelf and no true minimum.", "top_above_the_reactants_eV": {"rev-vdW-DF2": 0.67, "r²SCAN+rVV10": 0.71, "optB88-vdW": 0.66, "RPBE": 0.71, "range": "0.05 eV, 7% of their mean size (0.05 eV without RPBE)"}, "reaction_energy_eV": {"rev-vdW-DF2": -0.01, "r²SCAN+rVV10": -0.05, "optB88-vdW": 0.01, "RPBE": -0.02, "range": "0.06 eV, of values near zero (0.06 eV without RPBE)", "signs": "too near zero to tell"}, "rates": {"about": "By transition-state theory, at kT/h over the highest in free energy of the top and the two sides, with no tunnelling, diffusion or count of equivalent paths. Where two fragments meet, a constant is per site, and is to be multiplied by both coverages. The adsorbate's atoms vibrate harmonically on a rigid slab, with imaginary modes and those under 50 cm⁻¹ raised to that, which understates the entropy of what is loosely bound.", "°C": [200, 300, 400], "forward": {"rev-vdW-DF2_zero_point_change_to_the_top_eV": -0.05, "rev-vdW-DF2_prefactor_over_the_top_at_300_°C_per_s": "1.0e+13", "log10_rate_constant_per_s": {"rev-vdW-DF2": [6.4, 7.6, 8.4], "r²SCAN+rVV10": [5.9, 7.2, 8.1], "optB88-vdW": [6.5, 7.7, 8.5], "RPBE": [5.9, 7.2, 8.1], "range": [0.6, 0.5, 0.4], "range_without_RPBE": [0.6, 0.5, 0.4]}}, "backward": {"rev-vdW-DF2_zero_point_change_to_the_top_eV": -0.02, "rev-vdW-DF2_prefactor_over_the_top_at_300_°C_per_s": "1.7e+12", "log10_rate_constant_per_s": {"rev-vdW-DF2": [5.2, 6.4, 7.3], "r²SCAN+rVV10": [4.3, 5.7, 6.7], "optB88-vdW": [5.5, 6.7, 7.5], "RPBE": [4.6, 6.0, 6.9], "range": [1.2, 1.0, 0.8], "range_without_RPBE": [1.2, 1.0, 0.8]}}}, "in_rev-vdW-DF2": {"apart": {"SiCl2N(CH3)2*": "N to 1 Si; Si to 1 Co and 1 Si", "N(CH3)2*": "N to 2 Si", "SiCl2*": "Si to 1 Co and 1 Si"}, "along_the_path": {"before": {"eV_against_the_top_on_the_structures_mesh": -0.32, "parting_N5–Si10_Å": 1.97, "bonded": "N to 1 Si; Si to 1 Co and 1 Si"}, "top": {"eV_against_the_top_on_the_structures_mesh": 0.0, "parting_N5–Si10_Å": 2.89, "bonded": "N to 1 Si; Si to 1 Co and 1 Si"}, "after": {"eV_against_the_top_on_the_structures_mesh": -0.75, "parting_N5–Si10_Å": 4.38, "bonded": "N to 2 Si; Si to 1 Co and 1 Si"}}, "at_the_top": {"bonds_to_the_slab_Å": {"N5–Si(s)": [1.85], "Si10–Co(s)": [2.16], "Si10–Si(s)": [2.78]}, "own_bonds_Å": {"C1–N5": 1.48, "N5–C6": 1.48, "Si10–Cl11": 2.09, "Si10–Cl12": 2.08}, "bader_charge_e": -0.55, "bader_charges_e": {"C1": 0.29, "N5": -1.32, "C6": 0.29, "Si10": 1.56, "Cl11": -0.72, "Cl12": -0.72}, "work_function_eV": {"clean": 5.09, "with_it": 4.79}, "d_band_centre_of_the_bonded_atoms_when_clean_eV": -1.17, "largest_move_of_a_slab_atom_Å": 0.21, "wavenumbers_cm-1": "62i 37 70 77 99 127 133 174 181 238 251 261 279 298 363 492 494 521 878 1006 1063 1098 1113 1191 1376 1402 1405 1423 1427 1440 2878 2884 2941 2968 2985 3007", "structure_Å": "C1 0.00 0.00 2.48; H2 -0.35 -0.31 3.48; H3 0.67 0.87 2.60; H4 -0.87 0.31 1.89; N5 0.70 -1.13 1.84; C6 1.80 -1.55 2.72; H7 2.53 -0.73 2.87; H8 2.34 -2.41 2.28; H9 1.41 -1.86 3.70; Si10 -1.14 -3.34 2.03; Cl11 0.26 -4.41 3.15; Cl12 -2.20 -2.32 3.50; Si(s) 1.29 -0.79 0.11; Co(s) -1.88 -3.88 0.07; Si(s) -1.46 -1.67 -0.17"}}, "run_times": ["a search for a fragment's poses with the learned potential PET-MAD (102 atoms): 1,175 s on 16 vCPUs (Intel Xeon).", "a search for a step's saddles with the learned potential PET-MAD (102 atoms): 1,268 s on 16 vCPUs (Intel Xeon).", "rev-vdW-DF2 search for a saddle and its ends in our DFT code, with the learned potential PET-MAD choosing the steps, 2 runs (102 atoms): 907 to 1,225 s each on 16 vCPUs (AMD EPYC).", "rev-vdW-DF2 relaxation of a slab in our DFT code (90 atoms): 25 s on 16 vCPUs (AMD EPYC).", "rev-vdW-DF2 single point on a slab in our DFT code, with a search for lower electronic states, 3 runs (90 to 102 atoms): 59 to 470 s each on 16 vCPUs (AMD EPYC, Intel Xeon).", "r²SCAN+rVV10 single point on a slab in our DFT code, with a search for lower electronic states, 2 runs (90 to 102 atoms): 132 to 343 s each on 16 vCPUs (AMD EPYC, Intel Xeon).", "optB88-vdW single point on a slab in our DFT code, with a search for lower electronic states, 2 runs (90 to 102 atoms): 71 to 154 s each on 16 vCPUs (AMD EPYC, Intel Xeon).", "RPBE single point on a slab in our DFT code, with a search for lower electronic states, 2 runs (90 to 102 atoms): 34 to 38 s each on 16 vCPUs (AMD EPYC).", "searches for saddles and their ends with a learned potential, and not DFT (102 atoms): 17 s on one shared H100.", "rev-vdW-DF2 force constants of an adsorbate by finite differences in our DFT code, 2 runs (102 atoms): 996 to 2,082 s each on 16 vCPUs (AMD EPYC, Intel Xeon)."]}